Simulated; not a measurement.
{"formula": "Rb5Ce2Cl12", "space_group": "C2/m", "property": "Bader charges", "method": {"name": "r²SCAN+U (U = 1 eV on Ce), with Bader's analysis of the density", "program": "our DFT code", "known_error": "In our tests on over 100 crystals, our DFT code's and VASP's mean charges of an element differed by 0.01 e in the median, and by about 0.3 e at most, in perchlorates, where our DFT code's match a calculation with all the electrons."}, "notes": ["A Bader charge is not an oxidation state: in a salt it's usually smaller, and in an alloy it also counts how the atoms share the space.", "Our own script averages the atoms' charges, and gives any maximum of the density on a bond between two like atoms of a non-metal or metalloid to those atoms.", "Electrons between the atoms, as in an electride, count as an atom's unless the density has a maximum there.", "The remaining notes are on the crystal's structure and ground state.", "r²SCAN+U can choose the wrong magnetic order, or give one to a crystal that really has none."], "caution": "The crystal's structure or ground state is in some doubt; see the notes after the results.", "values": {"mean_charges_e": {"Rb": 0.88, "Ce": 2.23, "Cl": -0.74}, "mean_basin_volumes_Å3": {"Rb": 28.8, "Ce": 18.2, "Cl": 32.8}}, "structure": {"cell": {"a": 15.877, "b": 10.019, "c": 8.098, "beta": 102.24}, "sites": [["Rb", "2a", 0, 0, 0], ["Rb", "4i", 0.2485, 0, 0.4967], ["Rb", "4i", 0.363, 0, 0.9827], ["Ce", "4h", 0, 0.2487, 0.5], ["Cl", "4i", 0.0767, 0, 0.6582], ["Cl", "4i", 0.465, 0, 0.6694], ["Cl", "8j", 0.1043, 0.2013, 0.2749], ["Cl", "8j", 0.1527, 0.3022, 0.7177]], "relaxed_in": "r²SCAN+U (U = 1 eV on Ce)", "starting_structure": "a calculated one from the Alexandria database"}, "ground_state": {"method": "r²SCAN+U", "program": "our DFT code", "energy_above_hull_meV_per_atom": 58, "magnetic_order": "ferromagnetic", "kind_of_order_is_decided_in_this_method": false}, "notes_on_the_results": {"notes": ["The basins leave out 9% of the cell, where the density is under 0.001 electrons per bohr³.", "The remaining notes are on the crystal's structure and ground state.", "The magnetic order is undecided, since the lowest states are too close to rank with confidence.", "The crystal comes out as a metal with its U, which suits insulators: a U favours moments, and an order of charges or orbitals that would open a gap can be missed."]}, "run_times": {"this_property": ["Our DFT code, r²SCAN+U single point with Bader charges (19 atoms, 144 k-points, spin-polarised): 2.5 min on 16 vCPUs (Intel Xeon)."]}}